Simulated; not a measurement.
{"formula": "ZrInBi", "space_group": "P4/nmm", "property": "optical response and colour of a metal", "method": {"name": "r²SCAN+rVV10", "program": "dft", "known_error": "In our tests on 21 metals, its reflectance near 633 nm missed the measured one by 4 percentage points in the median, but by 19 to 28 in copper, TiN and AuAl₂, and in an earlier test by 38 in VN."}, "notes": ["The spectrum is that of independent particles, without local fields or spin–orbit coupling. The free electrons' damping isn't calculated, but taken as 0.1 eV. The transitions between bands are smeared by 0.1 eV, and their lifetimes, which would smooth peaks and dips, are left out.", "A reflectance is a flat surface's at normal incidence, and the colour is that of its mirror reflection in daylight. They and ε are means over polarisations. The film is free-standing and has that mean ε, and the sunlight is AM1.5G. The sphere is far smaller than the wavelength, and a value for a range is a mean over photon energy.", "The lowest plasmon is taken as the first energy at which ε₁ rises through zero with an ε₂ under 2, or under 5 if that zero is sharp. The strongest peak of energy loss can lie far higher. Over 8 eV ε₁ often grazes zero, so the plasmon can be many eV wide, and another zero could have counted. Its energy hasn't been tested against measurement."], "structure": {"origin_choice": 2, "cell": {"a": 3.92, "c": 9.998}, "sites": [["Zr", "2c", 0.25, 0.25, 0.0932], ["In", "2c", 0.25, 0.25, 0.4188], ["Bi", "2c", 0.25, 0.25, 0.7871]], "relaxed_in": "r²SCAN+rVV10", "starting_structure": "a calculated one from the Alexandria database"}, "values": {"unscreened_plasma_energy_of_free_electrons_eV": 4.06, "least_unscreened_plasma_energy_over_polarisations_eV": 3.35, "polarisation_of_plasmon_and_onset": "across c", "lowest_plasmon_eV": 13.75, "interband_onset_eV": null, "reflectance_percent": {"450 nm": 62, "550 nm": 63, "633 nm": 62, "650 nm": 63}, "permittivity_at_633_nm": {"ε1": -1.9, "ε2": 34}, "interband_ε2": {"0.5 eV": 20, "0.75 eV": 26, "1 eV": 34, "1.25 eV": 39, "1.5 eV": 38, "2 eV": 32, "3 eV": 18, "5 eV": 8.2}, "plasmonic_quality_−ε1/ε2_at_633_nm": 0.06, "colour_CIELAB": {"L*": 83, "a*": -1, "b*": 1, "C*": 2}, "sunlight_absorbed_by_an_opaque_piece_percent": 39, "daylight_through_a_10_nm_film_percent": 15, "width_of_hyperbolic_range_eV": 0.0, "absorption_of_a_small_sphere_in_water_um2_per_um3": {"400 to 700 nm": 11, "700 to 1350 nm": 3.1}, "mean_interband_ε2_from_800_to_2500_nm": 32}, "ground_state": {"method": "r²SCAN+rVV10", "program": "dft", "energy_above_hull_meV_per_atom": 87, "magnetic_order": "none"}, "notes_on_the_results": {"notes": ["The free electrons' plasma energy is 4.06 eV (4.4 across c and 3.4 along c). The plasmon is given for light polarised across c, where the crystal conducts best. That polarisation's ε₁ first rises through zero at 0.59 eV, but with an ε₂ of 25 that is too damped to count as a plasmon. The lowest zero that is sharp, or has little loss, is the plasmon at 13.75 eV.", "Up to 8 eV, the mean ε₂ of the transitions between bands has a local peak of 39 at 1.3 eV. For light polarised across c, the ε₂ of the transitions between bands is already over 1 at 0.3 eV, the lowest energy that is looked at, so no onset is given. A clear window, in which it stays under 1 just above the plasmon, is looked for only where the plasmon lies under 5 eV.", "At 633 nm, by axis, ε is −7.2 + 38i across c and 8.6 + 26i along c. Depending on the polarisation, it reflects 67% across c and 54% along c, a contrast of 13 points.", "The absorption of a small sphere of it in water has no strong, clear peak between 0.5 and 5 eV, but rises to 55 μm² per μm³ by 5 eV. The sphere's plasmon needs ε₁ near −3.5 and a small ε₂.", "From 1.73 eV to 2.83 eV, ε₁ is negative for one polarisation and positive for another. But to count as hyperbolic it has to be larger in size than ε₂ in both, and no such range is 0.05 eV wide. Within that stretch it comes nearest at 2.22 eV, where ε is −12 + 27i across c and 12 + 28i along c."]}, "run_times": {"this_property": ["r²SCAN+rVV10 single point with independent-particle optics (6 atoms, 384 k-points, 192-point k-mesh for the optics, 95 bands, k·p interpolation between the k-points): 52 s on 4 vCPUs (AMD EPYC)."]}}